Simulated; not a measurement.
{"formula": "C16H14O2", "space_group": "P2_12_12", "property": "relaxed structure and formation energy", "method": {"name": "r²SCAN+rVV10", "program": "dft", "known_error": "On molecular and organic crystals with hydrogen in our tests, none with a Hubbard U, it put 14 formation energies 0.1 eV per atom below their measured enthalpies, and made volumes 5% too small, on average. Its competing phases and elements may have used any of our builds. Put on one zero, their energies agreed within 0.13 meV per atom in nine of ten, but about one magnetic run in fifty ended in another state."}, "notes": ["The hull is built from a list of measured and predicted phases of these elements, in the same method. Most of those were relaxed by a learned potential and then loosely by DFT, which in a few left the potential's cell as it was.", "The formation energy leaves out zero-point energy, which matters with so much hydrogen.", "The cohesive energy is relative to free atoms, and not to free molecules.", "An organic compound can lie far above the hull and still keep, since its bonds change only over high barriers.", "The groups are judged by their atoms' distances, and leave out bonds to metals.", "A label such as C1 counts that element's sites, in the structure's order.", "The formation energy is relative to graphite, H₂ molecules and O₂ molecules.", "Our list of phases has no other structure of this formula, so none was compared.", "In a crystal of molecules, the gap in r²SCAN+rVV10 was typically 35 to 45% narrower than by G₀W₀ in our tests."], "values": {"formation_energy_eV_per_atom": -0.127, "energy_above_hull_meV_per_atom": 174, "cohesive_energy_eV_per_atom": 5.18, "band_gap_eV": 3.16, "gap_is_direct": false, "least_direct_gap_eV": 3.31, "density_g_per_cm3": 1.36, "volume_Å3_per_atom": 9.06, "magnetic_order": "none", "covalent_groups_of_non_metals_per_formula_unit": {"C16H14O2": 1}, "dimensions_of_bonding": 0, "is_polar": false, "nearest_neighbours_Å": {"C–H": 1.08, "C–O": 1.22, "C–C": 1.38}, "neighbours": {"C1": "2 H at 1.09 and 1.10 Å (106° apart) and 2 C at 1.51 Å (C–C–C 113°)", "C2, C3, C6, C7 and C8": "1 H at 1.08 to 1.09 Å and 2 C at 1.38 to 1.40 Å (C–C–C 120°)", "C4": "1 O at 1.22 Å and 2 C at 1.49 and 1.51 Å", "C5": "3 C (2 at 1.40 and 1 at 1.49 Å)", "H1, H2, H3, H4, H5, H6 and H7": "1 C at 1.08 to 1.10 Å", "O": "1 C at 1.22 Å"}, "lowest_mixture_of_other_formulas": [{"formula": "C", "share_of_atoms": 0.422}, {"formula": "CH4", "space_group": "I-43m", "share_of_atoms": 0.391, "formation_energy_eV_per_atom": -0.258, "structure_is_from": "the Materials Project"}, {"formula": "H2O", "space_group": "R-3", "share_of_atoms": 0.188, "formation_energy_eV_per_atom": -1.067, "structure_is_from": "the Materials Project"}], "energy_above_that_mixture_meV_per_atom": 174}, "structure": {"cell": {"a": 8.026, "b": 14.046, "c": 5.145}, "sites": [["C", "4c", 0.0074, 0.0536, 0.0556], ["C", "4c", 0.0249, 0.2591, 0.9446], ["C", "4c", 0.0301, 0.3565, 0.896], ["C", "4c", 0.1082, 0.091, 0.8299], ["C", "4c", 0.1093, 0.1955, 0.7823], ["C", "4c", 0.1186, 0.3907, 0.6831], ["C", "4c", 0.1987, 0.2309, 0.5695], ["C", "4c", 0.2025, 0.3277, 0.5199], ["H", "4c", 0.0335, 0.5949, 1.0265], ["H", "4c", 0.0442, 0.7666, 0.1113], ["H", "4c", 0.0667, 0.0774, 0.2365], ["H", "4c", 0.1156, 0.9133, 0.0533], ["H", "4c", 0.126, 0.4663, 0.6428], ["H", "4c", 0.2288, 0.8557, 0.6441], ["H", "4c", 0.234, 0.6813, 0.5533], ["O", "4c", 0.1884, 0.0371, 0.6912]], "relaxed_in": "r²SCAN+rVV10", "before_relaxation": {"source": "a measured one from the Crystallography Open Database", "space_group": "P2_12_12", "cell": {"a": 8.378, "b": 14.161, "c": 5.319}, "sites": [["C", "4c", 0.0072, 0.0535, 0.0468], ["C", "4c", 0.0283, 0.258, 0.9346], ["C", "4c", 0.0345, 0.3538, 0.8812], ["C", "4c", 0.107, 0.0901, 0.8347], ["C", "4c", 0.1095, 0.1943, 0.7849], ["C", "4c", 0.1208, 0.3862, 0.6821], ["C", "4c", 0.198, 0.2279, 0.5837], ["C", "4c", 0.2031, 0.3232, 0.533], ["H", "4c", 0.0206, 0.6037, 0.9823], ["H", "4c", 0.0307, 0.7634, 0.0713], ["H", "4c", 0.054, 0.0737, 0.2047], ["H", "4c", 0.0986, 0.9191, 0.0354], ["H", "4c", 0.1241, 0.4504, 0.6468], ["H", "4c", 0.2375, 0.8452, 0.6026], ["H", "4c", 0.2459, 0.6858, 0.5176], ["O", "4c", 0.1843, 0.0378, 0.7034]]}}, "measured": ["Measured at 298 K: a = 8.378 Å, b = 14.161 Å and c = 5.319 Å (Wang, Acta Crystallographica E, 2008; COD 2220136). The relaxed volume is 8.1% smaller. In the measured cell, the relaxed fractional coordinates put every atom but H within 0.10 Å of its measured place, and every H within 0.29 Å. A measured place of H is often rough, above all where it was found with X-rays, which hardly see H and put it too near the atom that it is bonded to."], "notes_on_the_results": {"notes": ["DFT reaches this structure both by itself and after a learned potential has taken the relaxation's first steps. No distortion of lower symmetry was looked for, except any that an order of spins or orbitals brings, so the crystal may be unstable against one.", "Its volume ends 8% smaller than in the measured structure from which it began. The calculation leaves out thermal and zero-point expansion.", "The strongest bonds, judged by their lengths, form separate C₁₆H₁₄O₂ groups, and the shortest contact between those is H–H at 2.23 Å. Between atoms other than H it is C–O at 3.21 Å.", "No moments survive from a start with parallel spins.", "The band gap is indirect, from Γ to the zone-boundary point k = (0, 0, 0.5). The least direct gap lies at the zone-boundary point k = (0, 0, 0.5). Here k is in the reciprocal axes of the conventional cell."]}, "run_times": {"relaxation_and_ground_state": ["The learned potential PET-MAD, first guess at the structure, which DFT may not use (64 atoms): 37 s on 4 vCPUs (AMD EPYC).", "r²SCAN+rVV10 single point, 2 runs (64 atoms, spin-polarised): 25 s (16 k-points) and 29 s (24 k-points) on 16 vCPUs (Intel Xeon).", "r²SCAN+rVV10 relaxation, 4 runs (64 atoms): from 13 s (72 k-points, 2 steps) to 50 s (16 k-points, 12 steps) on 16 vCPUs, summing to 1.8 min.", "r²SCAN+rVV10 single point with band energies, 2 runs (64 atoms, 24 k-points): 21 s (bands at 78 k-points) and 42 s (bands at 26 k-points) on 16 vCPUs.", "Together these used 62 vCPU-minutes."]}}